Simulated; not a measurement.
{"formula": "Ba2Au6SnSi", "space_group": "R-3m", "property": "orbital make-up of the electronic states", "method": {"name": "r²SCAN, with Löwdin's projections of the states", "program": "our DFT code", "known_error": "In our tests on 61 crystals, our DFT code and VASP agreed within 0.05 eV on a centre and 1 point on a share nine times in ten, but another choice of orbitals often changes a share by 10 to 60% of itself, and typically moves a centre by 0.1 eV, or by 0.3 for an early metal's d and 0.7 for a metal's p."}, "notes": ["Our DFT code projects the states on free atoms' orbitals, made orthogonal by Löwdin's method, and our own script averages over energy, so counts and shares are approximate.", "A shell's centre is the mean energy of the middle 80% of its filled states, over all its element's atoms, and its marks are the means around their 10% and 90% points. Its count includes its share of the bonds, so a formally empty shell has one too.", "Energies are from the Fermi level, and states are counted down to −12 eV, or −17 for Ba 5p, Sn 5s, Sn 5p and Si 3p. A shell may have gaps between its marks, so its centre is a mean and needn't be a level. Weight in a distant band can pull a mark far out, and the centre too.", "Densities of states are of both spins, and are converged to about 5%, except beside narrow peaks and in dips. Those at the Fermi level are averaged over about 0.1 eV, so beside a steep edge they take in its tail.", "The rest of the states lies in shells that aren't named, such as most elements' outer s, or in no orbital, as between the atoms. Most metals' empty p shells aren't projected on, so their neighbours' counts and shares take in part of that weight.", "The empty d shell of Ba is projected on for the shares, and not for the counts.", "The d shell of Ba is wide enough to take in part of the neighbours' states, so its weight at the Fermi level can be too high.", "These states are calculated without spin–orbit coupling, which would split Au 5d, Ba 5p and Sn 5p."], "structure": {"cell": {"a": 6.793, "c": 18.834}, "sites": [["Ba", "6c", 0, 0, 0.283], ["Au", "18h", 0.1446, 0.8554, 0.114], ["Sn", "3a", 0, 0, 0], ["Si", "3b", 0, 0, 0.5]], "relaxed_in": "r²SCAN", "starting_structure": "a calculated one from the Alexandria database"}, "values": {"filled_shells": {"Ba 5p": {"electrons_per_atom": 6.0, "centre_eV": -14.32, "lower_mark_eV": -14.4, "upper_mark_eV": -14.2}, "Au 5d": {"electrons_per_atom": 9.7, "centre_eV": -4.87, "lower_mark_eV": -6.3, "upper_mark_eV": -3.6}, "Sn 5s": {"electrons_per_atom": 1.6, "centre_eV": -8.1, "lower_mark_eV": -9.8, "upper_mark_eV": -2.1}, "Sn 5p": {"electrons_per_atom": 3.4, "centre_eV": -3.32, "lower_mark_eV": -6.9, "upper_mark_eV": -0.7}, "Si 3p": {"electrons_per_atom": 3.3, "centre_eV": -4.41, "lower_mark_eV": -7.5, "upper_mark_eV": -0.8}}, "states_at_the_fermi_level_per_eV_per_atom": 0.36, "mean_states_per_eV_per_atom_in_ranges_from_the_fermi_level": {"−1.5 to 0 eV": 0.34, "−0.3 to 0 eV": 0.32, "0 to 0.3 eV": 0.34, "0 to 1.5 eV": 0.44}, "shares_at_the_fermi_level_percent": {"Ba 5d": 29, "Au 5d": 12, "Sn 5p": 12, "Si 3p": 11, "Sn 5s": 2, "the rest": 33}, "states_at_the_fermi_level_per_eV_per_atom_of_its_element": {"Ba 5d": 0.53, "Au 5d": 0.074, "Sn 5s": 0.064, "Sn 5p": 0.42, "Si 3p": 0.41}}, "ground_state": {"method": "r²SCAN", "program": "our DFT code", "energy_above_hull_meV_per_atom": 60, "magnetic_order": "none"}, "notes_on_the_results": {"notes": ["Within 1.5 eV of the Fermi level the density of states, per eV and atom and averaged over about 0.1 eV, is highest (0.57) at +1.00 eV. Within 1.5 eV of the Fermi level it is lowest (0.28) at the lower end of that range."]}, "run_times": {"this_property": ["Our DFT code, r²SCAN single point with density of states, 2 runs (10 atoms, 7×7×7 k-mesh, 12×12×12 k-mesh for the density of states): 17 to 32 s each on 16 vCPUs (AMD EPYC).", "Of these, the runs added for the analysis of the shells (methods run: r²SCAN) used 4.5 vCPU-minutes.", "Of these, the runs added for the analysis of the Fermi level (methods run: r²SCAN) used 8.5 vCPU-minutes.", "A calculation may also rest on runs that weren't added for it."]}}